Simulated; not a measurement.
{"formula": "LaSc", "space_group": "P4/mmm", "property": "Bader charges", "method": {"name": "r²SCAN, with Bader's analysis of the density", "program": "our DFT code", "known_error": "In our tests on over 100 crystals, our DFT code's and VASP's mean charges of an element differed by 0.01 e in the median, and by about 0.3 e at most, in perchlorates, where our DFT code's match a calculation with all the electrons."}, "notes": ["A Bader charge is not an oxidation state: in a salt it's usually smaller, and in an alloy it also counts how the atoms share the space.", "Our own script averages the atoms' charges, and gives any maximum of the density on a bond between two like atoms of a non-metal or metalloid to those atoms.", "Electrons between the atoms, as in an electride, count as an atom's unless the density has a maximum there."], "values": {"mean_charges_e": {"La": 0.28, "Sc": -0.28}, "mean_basin_volumes_Å3": {"La": 32.4, "Sc": 29.2}}, "structure": {"cell": {"a": 3.814, "c": 4.236}, "sites": [["La", "1a", 0, 0, 0], ["Sc", "1d", 0.5, 0.5, 0.5]], "relaxed_in": "r²SCAN", "starting_structure": "a calculated one from the Alexandria database"}, "ground_state": {"method": "r²SCAN", "program": "our DFT code", "energy_above_hull_meV_per_atom": 70, "magnetic_order": "none"}, "run_times": {"this_property": ["Our DFT code, r²SCAN single point with Bader charges (2 atoms, 3,168 k-points): 5 s on 4 vCPUs (AMD EPYC)."]}}